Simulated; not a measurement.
{"formula": "ErBi2O4Cl", "space_group": "P4/mmm", "property": "surface energy and band edges", "of": {"face": "(1 1 4)", "termination": "BiO2, with ErCl at 0.18 Å beneath it as cut"}, "method": {"name": "r²SCAN on a slab", "program": "our DFT code"}, "notes": ["The cut breaks 10.5 Bi–Cl (3.38 Å), 5.2 Bi–O (2.22 Å) and 5.2 Er–O (2.35 Å) bonds per nm², for the two new faces together.", "The slab is bare and stoichiometric. A learned potential (PET-OMat) chose its cut and starting positions, from which r²SCAN relaxed it, with its middle held.", "The values leave out spin–orbit coupling.", "The remaining notes are on the crystal's structure and ground state.", "Er is calculated as trivalent, with its 4f electrons held in the core, so their moment and levels are left out. Its PAW file is pslibrary's, regenerated with an added f projector that was set by agreement with VASP.", "The gap in r²SCAN is typically 20 to 30% too narrow, by our tests.", "With spin–orbit coupling a gap in r²SCAN is usually too narrow, so it needn't be nearer the real one than the gap without.", "The ground state's values with spin–orbit coupling are our DFT code's without it, plus the changes that VASP finds in r²SCAN, since our DFT code can't add it with our PAW files that hold 4f electrons in the core."], "caution": "Some of these results are doubtful; see the notes after them.", "values": {"surface_energy_J_per_m2": null, "ionisation_energy_eV": null, "electron_affinity_eV": null}, "structure": {"cell": {"a": 3.84, "c": 8.956}, "sites": [["Er", "1a", 0, 0, 0], ["Bi", "2h", 0.5, 0.5, 0.2761], ["O", "4i", 0, 0.5, 0.1513], ["Cl", "1b", 0, 0, 0.5]], "relaxed_in": "r²SCAN", "starting_structure": "a measured one from the Crystallography Open Database", "slab": {"atoms": 72, "thickness_A": 15.5, "surface_cell": {"a": 5.43, "b": 14.08, "gamma": 90.0}}}, "ground_state": {"method": "r²SCAN", "program": "our DFT code", "energy_above_hull_meV_per_atom": 0, "magnetic_order_without_4f_moments": "none"}, "notes_on_the_results": {"notes": ["More than 3.5 Å below the face, neighbouring atoms move 0.5 Å against each other as the slab relaxes, so it may no longer be a piece of this crystal. So its figures are unreliable, and none is given as a value.", "The remaining notes are on the crystal's structure and ground state.", "The ground state's band edges weren't searched for again with spin–orbit coupling, so its gap with that may be too wide."], "on_the_method": {"known_error": "None applies, since it gives no value."}}, "run_times": {"this_property": ["The learned potential PET-OMat, first guess at the structure, which DFT may not use (8 atoms): 14 s on 4 vCPUs (AMD EPYC).", "The learned potential PET-OMat, screening and relaxations of candidate slabs, 3 runs (at most 128 atoms): from 45 s (1 face) to 4.8 min (13 faces) on 16 vCPUs (AMD EPYC), summing to 7.3 min.", "Our DFT code, r²SCAN relaxation in a fixed cell, 6 runs (cell with vacuum): from 14 s (32 atoms, 9 k-points, 5 steps) to 65 s (72 atoms, 6 k-points, 8 steps) on 16 vCPUs, summing to 3.1 min.", "Our DFT code, r²SCAN single point, 8 runs: from 8 s (8 atoms, 108 k-points) to 50 s (48 atoms, 16 k-points, cell with vacuum) on 4 vCPUs (AMD EPYC), summing to 3.3 min.", "Our DFT code, r²SCAN single point, 3 runs (cell with vacuum): from 23 s (48 atoms, 12 k-points) to 39 s (72 atoms, 8 k-points) on 16 vCPUs (AMD EPYC), summing to 85 s.", "Our DFT code, r²SCAN single point with band energies, 3 runs (cell with vacuum): from 34 s (48 atoms, 16 k-points, bands at 17 k-points) to 85 s (72 atoms, 8 k-points, bands at 18 k-points) on 16 vCPUs (AMD EPYC), summing to 2.6 min.", "Our DFT code, r²SCAN single point with band energies, 2 runs (8 atoms, bands at 1 k-point): 6 s (72 k-points) and 6 s (64 k-points) on 4 vCPUs (AMD EPYC).", "Our DFT code, HSE06 single point with band energies (8 atoms, 72 k-points, bands at 2 k-points): 39 s on 16 vCPUs (AMD EPYC).", "Our DFT code, HSE06 single point, 2 runs (32 atoms, cell with vacuum): 2.5 min (9 k-points) and 20 min (8 k-points) on 16 vCPUs (AMD EPYC).", "Together these used 10 vCPU-hours.", "These runs were for 3 cuts of its faces together."]}}